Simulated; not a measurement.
{"formula": "Ba3CrSn2O9", "space_group": "C2/m", "property": "Bader charges", "method": {"name": "r²SCAN+U (U = 1 eV on Cr), with Bader's analysis of the density", "program": "our DFT code", "known_error": "In our tests on over 100 crystals, our DFT code's and VASP's mean charges of an element differed by 0.01 e in the median, and by about 0.3 e at most, in perchlorates, where our DFT code's match a calculation with all the electrons."}, "notes": ["Sites are numbered by element in the order of the structure's list, and are given only where an element's atoms differ by 0.05 e or more.", "A Bader charge is not an oxidation state: in a salt it's usually smaller, and in an alloy it also counts how the atoms share the space.", "Our own script averages the atoms' charges, and gives any maximum of the density on a bond between two like atoms of a non-metal or metalloid to those atoms.", "The values leave out spin–orbit coupling.", "The remaining notes are on the crystal's structure and ground state.", "r²SCAN+U can choose the wrong magnetic order, or give one to a crystal that really has none.", "With a U, an order of the d orbitals can distort a crystal far more than it really does."], "structure": {"cell": {"a": 9.989, "b": 5.724, "c": 7.039, "beta": 90.59}, "sites": [["Ba", "2a", 0, 0, 0], ["Ba", "4i", 0.3322, 0, 0.6633], ["Cr", "2c", 0, 0, 0.5], ["Sn", "4i", 0.3335, 0, 0.1722], ["O", "2b", 0, 0.5, 0], ["O", "4e", 0.25, 0.25, 0], ["O", "4i", 0.1665, 0, 0.3399], ["O", "8j", 0.0775, 0.2393, 0.6597]], "relaxed_in": "r²SCAN+U (U = 1 eV on Cr)", "starting_structure": "a calculated one, made by putting other elements into a structure from the Materials Project or the Crystallography Open Database and relaxing it with the learned potential PET-OMat"}, "values": {"mean_charges_e": {"Ba": 1.58, "Cr": 2.1, "Sn": 2.57, "O": -1.33}, "charges_of_unlike_sites_e": {"O1": -1.38, "O2": -1.39, "O3": -1.34, "O4": -1.29}, "mean_basin_volumes_Å3": {"Ba": 20.9, "Cr": 7.0, "Sn": 9.5, "O": 12.5}}, "ground_state": {"method": "r²SCAN+U", "program": "our DFT code", "energy_above_hull_meV_per_atom": 55, "magnetic_order": "antiferromagnetic"}, "notes_on_the_results": {"notes": ["The remaining notes are on the crystal's structure and ground state.", "The crystal's relaxation began in space group P-3m1 with 15 atoms in the primitive cell, and didn't keep that symmetry.", "In our tests on oxides of tetravalent or pentavalent Cr, so narrow a gap in r²SCAN with a U was typically a quarter of HSE06's. So it may be several times too narrow, though the only one that we could set against measurement was too wide."]}, "run_times": {"this_property": ["Our DFT code, r²SCAN+U single point with Bader charges (30 atoms, 120 k-points, spin-polarised): 72 s on 16 vCPUs (AMD EPYC)."]}}